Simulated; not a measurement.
{"property": "XPS core-level shifts at a defect", "host": "α-Al₂O₃", "formula": "Al2O3", "space_group": "R-3c", "defect": "Si on a site of Al next to an interstitial H", "symbol": "Si_Al–H_i(0)", "charge": 0, "series": ["Core-level shifts of Si in α-Al₂O₃", "Core-level shifts of the host's atoms around a guest on a site of Al next to an interstitial H in α-Al₂O₃"], "method": "Every value is calculated by DFT, and not measured, in the plane-wave PAW program VASP 6.6.1. The cell has 190 sites, on a lattice from r²SCAN in our DFT code, with one mean-value k-point, a cutoff of 410 eV and the PAW files Al_GW, H, O and Si_GW. The start is the lowest state of this charge in an earlier search of many sites, shapes and spins, in r²SCAN and HSE06. Its relaxation is in the meta-GGA r²SCAN, as a closed shell. That state's bonds, charges and core levels are used to choose at most three atoms, within 5.5 Å of the defect. On that structure, r²SCAN, the screened hybrid HSE06 and the GGA PBEsol give each one's binding energy as the difference of two total energies (ΔSCF), without and with a whole core hole. Its electron leaves the cell, the valence electrons relax, and the atoms and the other core electrons are held. The hole has no spin, and there is no spin–orbit coupling. Such an energy holds a constant of the PAW file, so only its shift is given, from a reference in the same supercell. Our own code aligns each cell with the perfect one by its far atoms' core levels, and takes out the potential of a charged defect's images, as Kumagai and Oba's point charges (Phys. Rev. B 89, 195205) in the crystal's calculated static permittivity. Bader charges are from critic2, with the smooth valence density summed in the whole density's basins, so they can differ from all-electron ones. The warm-ups start from neutral atoms' density, which in a charged cell draws a harmless warning from VASP's mixer (BRMIX).", "definitions": "A positive shift is to a higher binding energy. It's that between two peaks of one sample, with one Fermi level, in the limit of few defects. A defect that moves the Fermi level also moves all the peaks together, which isn't counted. A charged defect's own potential is counted, with no screening by free carriers or by a nearby defect of the other sign. The initial-state part is from the Kohn–Sham core level in the ground state, and the screening part is the rest, which is negative where the electrons screen the hole better than at the reference. The final state is the one that an SCF with a closed shell reached, and there are no satellites, widths or intensities. Few atoms lie beside a dilute defect, so a shift doesn't show that its peak could be seen. A small v is a vacancy.", "lab_check": "This method missed its lab check, whose mark was a mean miss of 25%. On 36 shifts of a host's atom with one or two known bonds changed, r²SCAN's mean miss was 0.63 eV, or 56% of the measured shifts' mean size (59% in HSE06 and 52% in PBEsol). Of the 34 that were measured at 0.3 eV or more, it gave 33 the right sign and 1 almost no shift, but it gave the smaller shift of Si–H in silicon the wrong sign. All are lines of O, C, Si, Ge or As, so no metal's line was checked, and none was measured at a lone defect in a bulk crystal. They are of the same bond at a surface, at an interface or in a film, where its strain, screening and charge differ. Our shift was too large in 13 of the 14 where our defect was charged (mostly O–H), and too small in 15 of the 22 where it was neutral. On 6 shifts between two forms of a guest, mostly in heavily doped or implanted samples, r²SCAN's mean miss was 2.55 eV (89%), with every sign right. Most of that miss is from two shifts in SiO₂ between forms of opposite charge, which it made about 2.5 times too large.", "known_error": "In our tests in r²SCAN, a cell about twice as large moved 35 shifts at 16 charged defects by a mean 0.02 eV (1.5% of their mean size) and at most 0.08, and 12 shifts at 6 neutral ones by a mean 0.04 eV (6%) and at most 0.15, at a deep defect in silicon. A cutoff of 600 eV with harder PAW files for the light elements moved 20 shifts by a mean 0.01 eV (0.7%). Like atoms' core levels in the perfect cells differ by up to 0.04 eV, and mostly by under 0.01, so a shift of under 0.1 eV means little. Searching 61 defects again, with three times the random moves, found a lower state at 7 of their 183 stable charges (4%).", "notes": ["H has no core level.", "In our tests on a few gas molecules, the frozen core of this PAW file for Si made Si 2p shifts about 10% larger than all-electron ΔSCF's in PySCF with bonds to F or Cl, and about 20% with bonds to O."], "lines": [{"line": "Si 2p", "atom": "Si1", "which": "the defect's own Si", "neighbours_in_r²SCAN": "1 H at 1.39 Å and 5 O at 1.75 to 1.95 Å", "Bader_charge_in_r²SCAN_e": 3.05, "against": "the line of Si_Al(+1) in the same crystal", "shift_eV": {"r²SCAN": -1.87, "HSE06": -1.82, "PBEsol": -1.79}, "agreement_between_methods": "The three methods agree on the sign. They span 0.08 eV, or 4% of their mean size.", "parts_in_r²SCAN_eV": {"initial_state": -1.78, "screening": -0.09}, "alignment_and_images_included_in_r²SCAN_eV": -0.32, "reference_sites_in_r²SCAN": [{"neighbours": "6 O at 1.76 to 1.87 Å", "Bader_charge_e": 3.21}]}, {"line": "O 1s", "atom": "O3", "which": "the O whose bonds the defect changes most, or one of several such, which is on or near a site of its own, 1.8 Å from the nearest part of the defect", "neighbours_in_r²SCAN": "1 Si at 1.75 Å and 3 Al at 1.91 to 2.05 Å", "Bader_charge_in_r²SCAN_e": -1.67, "against": "the line of O in the perfect crystal", "shift_eV": {"r²SCAN": 0.89, "HSE06": 0.89, "PBEsol": 0.84}, "agreement_between_methods": "The three methods agree on the sign. They span 0.05 eV, or 6% of their mean size.", "parts_in_r²SCAN_eV": {"initial_state": 0.93, "screening": -0.04}, "alignment_and_images_included_in_r²SCAN_eV": 0.03, "reference_sites_in_r²SCAN": [{"neighbours": "4 Al at 1.86 to 1.97 Å", "Bader_charge_e": -1.67}]}, {"line": "O 1s", "atom": "O4", "which": "of the O at and around the defect, the one with the largest initial-state shift, which is on or near a site of its own, 1.8 Å from the nearest part of the defect", "neighbours_in_r²SCAN": "3 Al at 1.74 to 1.82 Å and 1 O at 2.27 Å", "Bader_charge_in_r²SCAN_e": -1.64, "against": "the line of O in the perfect crystal", "shift_eV": {"r²SCAN": -1.78, "HSE06": -1.75, "PBEsol": -1.66}, "agreement_between_methods": "The three methods agree on the sign. They span 0.12 eV, or 7% of their mean size.", "parts_in_r²SCAN_eV": {"initial_state": -1.89, "screening": 0.11}, "alignment_and_images_included_in_r²SCAN_eV": 0.03, "reference_sites_in_r²SCAN": [{"neighbours": "4 Al at 1.86 to 1.97 Å", "Bader_charge_e": -1.67}]}], "structure_in_r²SCAN": {"shape": "One Si lies on a 6-fold site of Al, with 1 H at 1.39 Å and 5 O at 1.75 to 1.95 Å. One H lies between the sites, with 1 Si at 1.39 Å and 1 O at 1.76 Å. Those two atoms are 1.39 Å apart.", "largest_force_eV_per_Å": 0.02, "triplet_above_the_closed_shell_at_this_structure_and_k_point_eV": 5.6, "nearest_and_most_shifted_atoms": {"columns": "atom, x, y and z (Å from the defect's middle), Bader charge (e), and initial-state shift (eV; Al 2p, O 1s and Si 2p) from its own site in the perfect crystal, or for one of the defect's own atoms from its reference", "rows": ["Si1 -0.207 0.309 -0.585 +3.05 -1.78", "H2 0.207 -0.309 0.585 -0.62 –", "O3 -0.803 1.399 -1.824 -1.67 +0.93", "O4 1.150 -1.769 0.319 -1.64 -1.89", "O5 -1.854 0.115 0.172 -1.67 +0.09", "O6 0.650 1.740 0.213 -1.67 +0.17", "O7 -0.784 -1.092 -1.807 -1.67 +0.53", "O8 1.320 0.125 -1.781 -1.67 +0.48", "O9 1.590 0.173 2.428 -1.67 -0.02", "O10 -0.772 -1.401 2.438 -1.67 +0.02", "Al11 -0.035 -2.728 1.152 +2.51 -0.42", "Al12 2.354 -1.394 1.627 +2.51 -0.38", "Al13 -0.057 0.084 -3.215 +2.51 +0.27", "Al14 -0.049 2.970 -1.016 +2.51 +0.04", "Al15 -0.052 0.080 3.275 +2.51 +0.03", "Al16 2.296 1.435 1.127 +2.51 +0.17", "O17 3.247 -2.634 0.282 -1.66 -0.77", "Al18 4.780 -2.691 1.158 +2.51 -0.41"]}, "references": {"Si_Al(+1)": "One Si lies on a 6-fold site of Al, with 6 O at 1.76 to 1.87 Å."}, "primitive_cell_Å": ["-4.7596 0.0000 0.0000", "2.3798 -4.1219 0.0000", "-2.3798 1.3740 4.3321"], "supercell_matrix": [[-2, -3, -1], [0, 2, -1], [3, 0, -1]], "nearest_image_Å": 12.7}, "run_times": ["r²SCAN relaxation in VASP, with core levels and a triplet's single point, 2 runs (190 to 191 atoms): 410 to 490 s each on 16 vCPUs (AMD EPYC).", "r²SCAN relaxation of the perfect cell in VASP, with core levels and Bader charges (190 atoms): 284 s on 16 vCPUs (AMD EPYC).", "r²SCAN single point in VASP, and its Bader charges in critic2, 3 runs (190 to 191 atoms): 199 to 268 s each on 16 vCPUs (AMD EPYC).", "r²SCAN single points without a core hole and with each, in VASP, from a semilocal warm-up, 3 runs (190 to 191 atoms): 301 to 867 s each on 16 vCPUs (AMD EPYC).", "HSE06 single point without a core hole, in VASP, from a semilocal warm-up, 3 runs (190 to 191 atoms): 970 to 1,011 s each on 16 vCPUs (AMD EPYC).", "HSE06 single point with a core hole, in VASP, from a semilocal warm-up, 5 runs (190 to 191 atoms): 1,065 to 1,339 s each on 16 vCPUs (AMD EPYC, Intel Xeon).", "PBEsol single points without a core hole and with each, in VASP, from a semilocal warm-up, 3 runs (190 to 191 atoms): 247 to 312 s each on 16 vCPUs (AMD EPYC).", "PBEsol single point without a core hole, in VASP, from a semilocal warm-up (190 atoms): 63 s on 16 vCPUs (Intel Xeon)."]}